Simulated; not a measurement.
{"material": "amorphous SiO₂/largely crystalline HfO₂ with an oxide layer of 50% Gd and 50% Sc, at 3.6×10¹⁴ cations/cm²", "family": "thinner and thicker dipole layers between amorphous silica and largely crystalline hafnia", "design": {"dopant": "Gd", "codopant": "Sc", "share": 50, "cations": 4}, "added_cations_1e14_per_cm2": {"Gd": 1.81, "Sc": 1.81}, "method": "Learned potentials made this structure. NEP89 quenched the two films, and PET-MAD relaxed them, and then, with every mass set to 25 u, melted the middle of the stack at 5000 K, held it at 3200 K for 4.5 ps, cooled it to 1400 K in 9 ps and then to 100 K, and relaxed it. r²SCAN in VASP at 420 eV (PAW, Γ point, dipole correction) then relaxed it for up to 12 steps, towards 0.12 eV/Å. Atoms tagged 0 stayed where the potentials put them, and those tagged 2 moved as one body. A threshold shift is the vacuum step of a blank, which is the same stack with a layer of HfO₂, less this stack's. The learned potential is poor for open 4f shells, so it melted Y in place of Gd, and only the DFT relaxation tells the two apart. There Gd is trivalent, with its 4f electrons held in the core, so their levels are left out of the gap. Our DFT code has no PAW file of Eu, Gd or Yb with 4f in the core, so VASP calculated these cells. The undoped ones are our DFT code's. The blank's layer has as many cations as this one. What HSE06 adds to the blank is taken from a blank with eight. No cell was tested for whether bonds still join the silica to the hafnia.", "check_against_measurements": "At this dose the method failed its check. With La, Al and Y, mean shifts from the blank were 0.165 V off, where predicting no shift gives 0.166, though the three came out in the measured order. From the stack with no layer, which wasn't the check's zero, they were 0.05 V off. The measured values were interpolated or scaled from other doses, and the other elements and quantities are unchecked at this one. Measured with Gd alone, in other stacks: about −0.35 V from a cap of unknown dose, though +0.11 V without the gate's silicon overlayer (Caraveo-Frescas et al., Applied Physics Letters, 2012). Measured with Sc alone, in other stacks: −0.05 V for a whole film of its oxide, with fixed charge taken out (Adachi et al., ECS Transactions 11(4), 157, 2007).", "limits": "There is no silicon channel, gate metal or fixed charge, and the layer was put at the interface by hand. The potentials have no explicit long-range electrostatics. PET-MAD's energies favour large dipoles more than r²SCAN's do, so it probably exaggerates differences between layers. The slab's free faces can set its gap. The melt's height is fixed by an assumed volume for each oxide, which the added thickness mostly repeats.", "note": "This is one small glass. Its step scatters from glass to glass by 0.6 to 1.2 V, depending on the layer, so only the mean of many is a prediction. A state's shares are of its weight inside VASP's PAW spheres, and another division would give other shares.", "zero_of_the_shifts": "The blank only adds HfO₂ to HfO₂, which should shift nothing, yet its vacuum step lies 0.21 ± 0.05 V from that of the stack with no layer, for an unknown cause. So the zero of these shifts is unsure by about that much, and those from the blank were mostly more negative than the measured ones. This layer's mean shift is negative from the blank and positive from the stack with no layer, so the calculation doesn't show which way it moves a threshold.", "threshold_shift_of_all_cells_V": {"mean": -0.132, "standard_error": 0.083, "cells": 128, "mean_from_the_stack_with_no_layer": 0.081}, "r2SCAN": {"vacuum_step_hafnia_less_silica_eV": -2.07, "slab_gap_eV": 3.971, "highest_filled_state_shares": {"O": 0.97, "Si": 0.01, "Hf": 0.0, "Gd": 0.0, "Sc": 0.01}, "lowest_empty_state_shares": {"O": 0.14, "Si": 0.0, "Hf": 0.85, "Gd": 0.0, "Sc": 0.0}, "threshold_shift_V": 0.455, "largest_force_left_eV_per_angstrom": 0.116, "dopants": {"Gd": {"effective_coordination_number": 5.55, "oxygen_bond_angstrom": 2.324, "share_of_its_oxygens_on_Si": 0.5, "share_of_its_oxygens_on_Hf": 0.6}, "Sc": {"effective_coordination_number": 4.44, "oxygen_bond_angstrom": 2.063, "share_of_its_oxygens_on_Si": 0.56, "share_of_its_oxygens_on_Hf": 0.44}}, "Si_O_Si_bridges": 43, "oxygens_on_one_Si": 10, "O_O_bonds": 0}, "structure_from_the_learned_potentials": {"cell_angstrom": [10.5, 10.5, 28.0], "elements": "O O Si O O O O Si O O O Si O O O Si O Si Si O O O O O O O Si O Si Si O O O Si O O Si O Si O Si O O O O Si O O Si O Si O O O O Si O O Si O O Si Si O O Si Si O Si Si O O O O Hf O O O O O O O O O Hf Hf O Hf Hf O O Hf O Hf O O O Hf O Hf Hf O O O O O O Hf Hf O O O Hf Hf O O Hf O Hf O O Hf O O O Hf O O O O Hf Hf O Hf O O O Hf O O O O Hf Hf Gd Gd O O O O O Sc Sc O", "tags": "1000100110000110010010110010011010101111100110011111001110000100111100112212111222122212111221121121212122212211121212112222122111122211211121211111111111", "positions_angstrom": [[6.401, 9.044, 10.058], [10.329, 9.98, 5.613], [3.38, 1.358, 6.316], [6.757, 5.049, 8.51], [0.868, 9.329, 9.972], [6.169, 8.656, 5.812], [4.841, 9.188, 7.995], [5.109, 4.199, 14.373], [3.666, 3.889, 14.905], [3.032, 5.545, 5.388], [8.821, 7.913, 5.689], [7.364, 7.682, 6.356], [7.902, 3.769, 6.541], [8.386, 7.541, 10.648], [9.919, 1.3, 13.501], [0.332, 0.782, 6.431], [10.494, 8.426, 7.721], [4.231, 2.047, 9.326], [10.331, 9.633, 8.81], [9.469, 2.91, 8.537], [9.203, 4.39, 10.734], [4.723, 3.605, 9.137], [4.855, 6.136, 10.223], [5.396, 0.913, 9.507], [10.488, 4.592, 6.833], [1.016, 7.548, 5.422], [10.209, 3.476, 9.849], [3.54, 8.05, 6.05], [9.413, 3.357, 6.976], [6.442, 4.339, 12.475], [8.002, 9.727, 16.951], [0.295, 0.471, 8.035], [0.147, 2.301, 10.916], [10.304, 8.426, 6.091], [5.399, 5.419, 13.204], [1.853, 0.997, 5.995], [1.171, 8.931, 11.5], [9.957, 6.314, 12.382], [2.88, 1.043, 12.05], [4.656, 8.517, 13.09], [0.271, 2.319, 12.562], [9.912, 2.078, 6.109], [6.963, 6.157, 6.052], [6.466, 4.16, 10.919], [0.897, 4.464, 9.307], [3.625, 4.202, 6.154], [1.872, 6.428, 7.553], [1.809, 10.283, 12.195], [7.758, 8.465, 9.44], [3.885, 9.366, 10.438], [5.625, 4.855, 9.684], [10.175, 8.846, 12.207], [3.558, 1.579, 7.923], [3.666, 2.724, 5.464], [6.018, 10.266, 14.637], [5.078, 9.8, 9.482], [1.863, 2.064, 12.932], [4.324, 0.111, 5.849], [2.386, 6.914, 6.069], [5.187, 4.408, 6.521], [7.48, 7.823, 7.956], [9.073, 7.662, 12.143], [4.714, 9.126, 6.394], [2.556, 3.998, 7.377], [2.087, 7.658, 11.7], [9.401, 4.834, 12.262], [4.58, 9.858, 13.953], [4.11, 0.658, 13.01], [6.7, 4.818, 6.898], [1.29, 4.928, 7.789], [10.372, 3.822, 13.042], [8.794, 9.71, 9.272], [6.46, 5.837, 22.548], [1.21, 8.591, 20.787], [10.008, 3.287, 17.204], [1.201, 5.863, 20.596], [1.214, 10.015, 16.9], [0.917, 1.968, 16.432], [9.908, 7.194, 18.622], [4.714, 8.592, 20.776], [4.712, 0.617, 20.591], [6.46, 0.586, 22.543], [5.879, 3.083, 13.364], [2.957, 5.838, 22.542], [9.962, 9.71, 21.085], [8.208, 1.874, 22.18], [4.242, 7.583, 17.625], [8.208, 7.122, 22.178], [1.219, 0.87, 18.425], [4.718, 4.6, 17.227], [8.233, 1.91, 16.601], [4.71, 1.875, 22.174], [4.708, 3.341, 20.785], [2.974, 8.971, 16.982], [6.571, 4.682, 18.925], [9.959, 8.275, 22.612], [8.018, 7.693, 13.376], [8.165, 0.713, 18.446], [6.457, 8.278, 22.6], [4.85, 5.973, 18.567], [4.709, 7.127, 22.169], [8.344, 4.493, 16.98], [6.457, 3.028, 22.609], [2.88, 2.041, 18.424], [1.205, 3.338, 20.785], [9.957, 5.833, 22.548], [8.216, 8.587, 20.787], [7.438, 6.474, 14.874], [9.955, 4.457, 21.078], [9.956, 3.026, 22.605], [6.654, 7.175, 18.469], [9.986, 4.644, 18.922], [8.324, 5.989, 18.394], [2.956, 4.459, 21.078], [9.945, 1.962, 18.681], [2.963, 8.277, 22.599], [10.024, 8.644, 17.077], [9.963, 0.585, 22.557], [6.47, 3.435, 17.213], [6.372, 4.605, 15.37], [2.957, 3.027, 22.605], [2.962, 9.71, 21.074], [8.215, 0.612, 20.6], [4.711, 5.862, 20.592], [6.56, 1.99, 18.7], [1.208, 1.874, 22.177], [2.964, 0.586, 22.542], [9.894, 9.581, 15.221], [1.433, 7.518, 17.137], [6.465, 9.97, 18.972], [4.719, 0.983, 18.451], [6.46, 4.459, 21.079], [8.206, 3.334, 20.785], [1.206, 7.124, 22.176], [4.893, 2.193, 16.803], [4.748, 10.037, 17.081], [8.207, 5.862, 20.596], [1.124, 5.932, 18.421], [1.164, 4.516, 16.988], [2.878, 9.962, 18.866], [1.205, 0.616, 20.596], [9.929, 9.916, 18.784], [6.466, 9.71, 21.074], [6.224, 8.687, 17.211], [1.112, 0.348, 14.754], [8.096, 0.323, 14.898], [8.648, 7.058, 16.387], [7.928, 4.832, 13.022], [3.21, 9.695, 15.023], [3.246, 1.8, 10.653], [6.07, 7.543, 15.588], [4.047, 7.648, 11.433], [3.111, 3.451, 16.808], [2.938, 5.164, 18.962]]}, "structure_after_r2SCAN": {"cell_angstrom": [10.5, 10.5, 28.0], "elements": "O O Si O O O O Si O O O Si O O O Si O Si Si O O O O O O O Si O Si Si O O O Si O O Si O Si O Si O O O O Si O O Si O Si O O O O Si O O Si O O Si Si O O Si Si O Si Si O O O O Hf O O O O O O O O O Hf Hf O Hf Hf O O Hf O Hf O O O Hf O Hf Hf O O O O O O Hf Hf O O O Hf Hf O O Hf O Hf O O Hf O O O Hf O O O O Hf Hf O Hf O O O Hf O O O O Hf Hf Gd Gd O O O O O Sc Sc O", "tags": "1000100110000110010010110010011010101111100110011111001110000100111100112212111222122212111221121121212122212211121212112222122111122211211121211111111111", "positions_angstrom": [[6.399, 9.039, 10.054], [10.329, 9.98, 5.613], [3.38, 1.358, 6.316], [6.757, 5.049, 8.51], [0.898, 9.348, 9.952], [6.169, 8.656, 5.812], [4.841, 9.188, 7.995], [5.162, 4.334, 14.249], [3.71, 4.052, 14.768], [3.032, 5.545, 5.388], [8.821, 7.913, 5.689], [7.364, 7.682, 6.356], [7.902, 3.769, 6.541], [8.411, 7.567, 10.641], [9.992, 1.434, 13.44], [0.332, 0.782, 6.431], [10.494, 8.426, 7.721], [4.26, 2.052, 9.295], [10.331, 9.633, 8.81], [9.469, 2.91, 8.537], [9.233, 4.445, 10.707], [4.723, 3.605, 9.137], [4.87, 6.141, 10.193], [5.428, 0.92, 9.475], [10.488, 4.592, 6.833], [1.016, 7.548, 5.422], [10.218, 3.512, 9.821], [3.54, 8.05, 6.05], [9.413, 3.357, 6.976], [6.528, 4.418, 12.405], [8.145, 9.945, 16.814], [0.295, 0.471, 8.035], [0.187, 2.352, 10.88], [10.304, 8.426, 6.091], [5.442, 5.5, 13.049], [1.853, 0.997, 5.995], [1.22, 8.985, 11.48], [10.043, 6.401, 12.333], [2.947, 1.082, 11.993], [4.766, 8.581, 13.012], [0.361, 2.43, 12.502], [9.912, 2.078, 6.109], [6.963, 6.157, 6.052], [6.534, 4.168, 10.864], [0.91, 4.497, 9.309], [3.625, 4.202, 6.154], [1.872, 6.428, 7.553], [1.86, 10.343, 12.177], [7.76, 8.471, 9.43], [3.888, 9.413, 10.43], [5.633, 4.852, 9.667], [10.216, 8.931, 12.174], [3.558, 1.579, 7.923], [3.666, 2.724, 5.464], [6.124, 10.299, 14.581], [5.09, 9.811, 9.468], [1.948, 2.143, 12.863], [4.324, 0.111, 5.849], [2.386, 6.914, 6.069], [5.187, 4.408, 6.521], [7.48, 7.823, 7.956], [9.132, 7.736, 12.11], [4.714, 9.126, 6.394], [2.556, 3.998, 7.377], [2.132, 7.713, 11.714], [9.482, 4.927, 12.212], [4.694, 9.92, 13.87], [4.19, 0.722, 12.946], [6.7, 4.818, 6.898], [1.29, 4.928, 7.789], [10.487, 3.938, 12.987], [8.793, 9.721, 9.267], [6.614, 6.106, 22.354], [1.364, 8.86, 20.594], [10.129, 3.515, 17.028], [1.355, 6.132, 20.402], [1.362, 10.225, 16.784], [1.085, 2.198, 16.326], [10.059, 7.424, 18.514], [4.868, 8.862, 20.582], [4.866, 0.887, 20.397], [6.614, 0.856, 22.35], [5.965, 3.176, 13.317], [3.111, 6.108, 22.348], [10.116, 9.98, 20.891], [8.362, 2.143, 21.987], [4.395, 7.791, 17.457], [8.362, 7.392, 21.984], [1.364, 1.12, 18.26], [4.838, 4.762, 17.12], [8.398, 2.134, 16.455], [4.864, 2.145, 21.981], [4.862, 3.611, 20.592], [3.109, 9.166, 16.891], [6.742, 4.925, 18.737], [10.113, 8.545, 22.419], [8.111, 7.757, 13.366], [8.314, 0.95, 18.271], [6.611, 8.547, 22.406], [5.007, 6.193, 18.383], [4.863, 7.397, 21.976], [8.469, 4.773, 16.721], [6.611, 3.297, 22.415], [3.045, 2.247, 18.266], [1.359, 3.608, 20.591], [10.111, 6.103, 22.354], [8.37, 8.857, 20.594], [7.631, 6.532, 14.864], [10.109, 4.727, 20.884], [10.11, 3.295, 22.412], [6.803, 7.411, 18.3], [10.098, 4.876, 18.727], [8.472, 6.242, 18.22], [3.11, 4.728, 20.884], [10.09, 2.208, 18.508], [3.117, 8.547, 22.405], [10.183, 8.855, 16.972], [10.117, 0.855, 22.363], [6.597, 3.648, 17.056], [6.425, 4.752, 15.24], [3.111, 3.296, 22.411], [3.116, 9.98, 20.88], [8.369, 0.881, 20.406], [4.865, 6.132, 20.398], [6.717, 2.223, 18.534], [1.362, 2.144, 21.983], [3.118, 0.856, 22.348], [10.045, 9.725, 15.112], [1.567, 7.738, 17.018], [6.612, 10.212, 18.792], [4.883, 1.204, 18.272], [6.614, 4.728, 20.886], [8.36, 3.604, 20.591], [1.36, 7.394, 21.983], [5.068, 2.381, 16.622], [4.87, 10.241, 16.947], [8.361, 6.131, 20.402], [1.258, 6.151, 18.251], [1.278, 4.741, 16.83], [3.022, 10.196, 18.726], [1.359, 0.885, 20.402], [10.073, 10.171, 18.633], [6.62, 9.98, 20.88], [6.359, 8.912, 17.027], [1.27, 0.482, 14.639], [8.228, 0.476, 14.729], [8.848, 7.289, 16.3], [8.01, 4.918, 12.975], [3.343, 9.77, 14.932], [3.272, 1.83, 10.603], [6.259, 7.603, 15.531], [4.097, 7.66, 11.406], [3.193, 3.644, 16.665], [3.076, 5.412, 18.793]]}, "run_times": ["melt and quench of 2 cells with the learned potential PET-MAD, 64 runs (154 atoms): 2,725 to 5,747 s each on 4 vCPUs (AMD EPYC, Intel Xeon).", "r²SCAN relaxation in VASP, 128 runs (154 atoms): 889 to 4,118 s each on 16 vCPUs (AMD EPYC, Intel Xeon).", "HSE06 single point in VASP, 4 runs (154 atoms): 1,072 to 1,148 s each on 16 vCPUs (AMD EPYC, Intel Xeon)."]}